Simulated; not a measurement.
{"formula": "Cd4CrPaO8", "space_group": "R3m", "property": "effective masses", "method": {"name": "r²SCAN+U without spin–orbit coupling or phonons, as the bare bands' conductivity masses, averaged over each edge's carriers at 300 K", "program": "The DFT code and BoltzTraP2 26.3.1"}, "notes": ["A carrier's mass is the harmonic mean over directions.", "The distance to the next band is the least at one k-point, among the states within 0.1 eV of the edge.", "The moments are held in their order, which a real crystal may have lost at 300 K. Another order, even of nearly the same energy, can halve or double a heavy mass.", "These masses can depend strongly on the U, and with the same U two codes differed by a quarter in one of our tests. Real carriers in such a crystal may hop as small polarons, which are left out.", "In reality an actinide's 5f bands are much changed by spin–orbit coupling and by correlation, which are left out, so the figures for any edge that is made of them are only a rough guide.", "The remaining notes are on the crystal's structure and ground state.", "Few compounds of Pa have been made, so a missing competing phase is likelier than usual.", "In our tests on oxides, the gap in r²SCAN with a U missed measured ones by 0.5 eV on average, and was about as often too wide as too narrow.", "r²SCAN+U can choose the wrong magnetic order, or give one to a crystal that really has none."], "caution": "Some of these results are doubtful; see the notes after them.", "values": {"electron_mass_mₑ": 0.45, "electron_masses_by_direction_mₑ": {"in the ab plane": 0.45, "along c": 0.44}, "electron_density_of_states_mass_mₑ": 0.43, "effective_density_of_conduction_states_at_300_K_per_cm3": 7e+18, "distance_to_the_next_conduction_band_of_its_spin_eV": 0.48, "hole_mass_mₑ": 17, "hole_masses_by_direction_mₑ": {"in the ab plane": 16, "along c": 19}, "hole_density_of_states_mass_mₑ": 18, "effective_density_of_valence_states_at_300_K_per_cm3": 1.9e+21, "distance_to_the_next_valence_band_of_its_spin_eV": 0.0}, "structure": {"cell": {"a": 6.411, "c": 16.551}, "sites": [["Cd", "3a", 0, 0, 0], ["Cd", "9b", 0.1611, 0.8389, 0.203], ["Cr", "3a", 0, 0, 0.366], ["Pa", "3a", 0, 0, 0.7313], ["O", "3a", 0, 0, 0.1293], ["O", "3a", 0, 0, 0.6067], ["O", "9b", 0.1574, 0.8426, 0.4428], ["O", "9b", 0.1892, 0.8108, 0.9645]], "relaxed_in": "r²SCAN+U (U = 1 eV on Cr)", "starting_structure": "a calculated one from the Alexandria database"}, "ground_state": {"method": "r²SCAN+U", "program": "dft", "energy_above_hull_meV_per_atom": 225, "magnetic_order": "antiferromagnetic", "kind_of_order_is_decided_in_this_method": false}, "notes_on_the_results": {"notes": ["HSE06 puts a band edge in another valley, so the masses may differ from these.", "The gap of these bands, 1.26 eV, is well under HSE06's, 2.29, but HSE06 can overstate the gaps of such compounds, so either may be the nearer.", "The magnetic cell is twice as large as the crystal's primitive cell. That folds the bands, so the next band can be the same one, brought from another wavevector.", "A check of the slopes at some points suggests that the interpolation makes the holes about 8% too heavy.", "The remaining notes are on the crystal's structure and ground state.", "The magnetic order is undecided, since the lowest states are too close to rank with confidence.", "The gap depends on the order: in r²SCAN+U and on the same k-points, another state, with a net moment of 3.0 μB per formula unit, has a gap that is 0.15 eV narrower."], "on_the_method": {"known_error": "We have no test on magnets or on bands as narrow as its holes', whose masses depend strongly on the functional and the U, and whose real carriers often hop as small polarons."}}, "run_times": {"this_property": ["r²SCAN+U single point with band energies, 6 runs (28 atoms, 108 k-points, spin-polarised): from 62 s (bands at 1 k-point) to 8.7 min (bands at 320 k-points) on 16 vCPUs (Intel Xeon), summing to 27 min.", "BoltzTraP2, band interpolation and Boltzmann transport (28 atoms, 18 bands, 162 irreducible k-points): 9 s on 4 vCPUs (AMD EPYC).", "Together these used 7.3 vCPU-hours."]}}